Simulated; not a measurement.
{"formula": "Cs2AgBiBr6", "space_group": "Fm-3m", "property": "the bulk modulus, at the volume where the RPA's energy is least", "method": {"name": "the RPA on the bulk modulus, starting from the crystal as relaxed in r²SCAN+rVV10", "program": "VASP 6.6.1; our DFT code", "by_quantity": ["bulk modulus: RPA"], "in_general": "Exact exchange plus correlation in the random-phase approximation (RPA), on r²SCAN's orbitals, at five volumes, without vibrations. The ground state's own method gives the curve's shape. Against measurements listed by Goldzak et al. (2022) and Levämäki et al. (2014), it missed on average by 2% for seven simple insulators, 4% for ten nonmagnetic transition metals and 7% for five soft metals. r²SCAN missed by 3, 8 and 6%. VASP gives the exchange and correlation energies, or our DFT code for a soft metal, and in a check the other repeats them. Our own scripts choose the cells, combine and extrapolate the runs, and fit the curve.", "caveats": ["The error is judged from the energies' scatter and their changes with the settings, and from the error of the volume, on which a modulus depends steeply. It leaves out the RPA's own error."]}, "notes": ["The error is judged from the energies' scatter and their changes with the settings, and from the error of the volume, on which a modulus depends steeply. It leaves out the RPA's own error. The calculations went as far as 27 k-points."], "values": {"bulk_modulus_by_the_RPA_in_GPa": 26}, "structure": {"cell": {"a": 11.236}, "sites": [["Cs", "8c", 0.25, 0.25, 0.25], ["Ag", "4a", 0, 0, 0], ["Bi", "4b", 0.5, 0.5, 0.5], ["Br", "24e", 0.2472, 0, 0]], "relaxed_in": "r²SCAN+rVV10", "starting_structure": "a calculated one from the Materials Project"}, "notes_on_the_results": {"notes": ["VASP calculated the energy by the RPA, with exact exchange, on r²SCAN's orbitals, at 29.04, 32.09, 35.46, 39.19 and 43.32 Å³ per atom. At each volume, r²SCAN+rVV10 relaxed the atoms.", "Bulk modulus by the RPA: 26 ± 2 GPa, at zero pressure and without vibrations. That is at 35.49 Å³ per atom, where its energy is least.", "From the same cells r²SCAN+rVV10 gives 28 GPa, at its own 35.46 Å³ per atom. The two methods' own moduli differ by no more than the error, so this doesn't settle which is the larger.", "At those volumes the RPA's energy lies 147, 30, 0, 25 and 88 meV per atom above the lowest of them, and r²SCAN+rVV10's figures are 154, 34, 0, 27 and 96.", "r²SCAN+rVV10's curve is scaled and tilted to fit the RPA's energies, which scatter about it by 1.7 meV per atom. The symmetry is kept, so nothing here tests whether the crystal is stable."], "on_the_method": {"uncertainty_of_the_calculation": {"bulk modulus": "1.6 GPa"}}}, "run_times": {"this_calculation": ["Our DFT code, r²SCAN+rVV10 relaxation in a fixed cell, 4 runs (10 atoms, 5×5×5 k-mesh): from 12 s (2 steps) to 25 s (4 steps) on 16 vCPUs, summing to 78 s.", "Our DFT code, r²SCAN+rVV10 relaxation in a fixed cell (10 atoms, 5×5×5 k-mesh, 4 steps): 37 s on 4 vCPUs (AMD EPYC)."]}}